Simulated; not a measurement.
{"formula": "KSbS3", "space_group": "P2_1", "property": "spin–orbit splittings at the band edges", "method": {"name": "r²SCAN with spin–orbit coupling", "program": "dft", "known_error": "In our tests on 11 semiconductors with no atom heavier than tellurium, r²SCAN's split-off energies were typically 5% under the measured ones (in Carrier and Wei, arXiv:cond-mat/0403409), while its gaps are usually too narrow, and its spin splittings have had only one test against measurement (Sakano et al., arXiv:1205.3005)."}, "notes": ["The bands, and so the gap, were made self-consistent with spin–orbit coupling, with no atom moved.", "Coordinates of k are in the reciprocal axes of the conventional cell.", "The remaining notes are on the crystal's structure and ground state.", "The gap in r²SCAN+rVV10 is typically 20 to 30% too narrow, by our tests."], "values": {"r²SCAN_gap_without_the_coupling_eV": 1.92, "r²SCAN_gap_with_the_coupling_eV": 1.86, "valence_top_at": "zone-boundary point k = (0.5, 0, 0)", "conduction_bottom_at": "near k = (0.46, 0, −0.06)", "valence_spin_splitting_meV": 0, "valence_spin_splitting_coefficient_α_eV_Å": 0.14, "conduction_spin_splitting_meV": 75, "conduction_spin_splitting_coefficient_α_eV_Å": 0.76}, "structure": {"cell": {"a": 4.916, "b": 7.033, "c": 8.123, "beta": 91.78}, "sites": [["K", "2a", 0.1775, 0, 0.2321], ["Sb", "2a", 0.2274, 0.9608, 0.7752], ["S", "2a", 0.1136, 0.6081, 0.4274], ["S", "2a", 0.361, 0.2381, 0.9113], ["S", "2a", 0.4093, 0.4014, 0.4361]], "relaxed_in": "r²SCAN+rVV10", "starting_structure": "a calculated one from the Alexandria database"}, "ground_state": {"method": "r²SCAN+rVV10", "program": "dft", "energy_above_hull_meV_per_atom": 55, "magnetic_order": "none"}, "notes_on_the_results": {"notes": ["Without the coupling, neither edge is a threefold level that lies clear of the other bands, so no split-off energy is given.", "Spins at the valence edge: the band's two branches lie within 1 meV of each other. Near the zone-boundary point k = (0.5, 0, 0) they part by 2αk, with a linear coefficient α of 0.14 eV Å along [3 0 1] and next to nothing across it. The spins keep mostly to one axis, along [0 0 1]. Their component along it makes up 100% of their squared length, with each direction of k weighted by its splitting squared. Rashba's pattern makes up 37% of the spins' squared length, with the same weights.", "Spins at the conduction edge: the band's two branches lie 75 meV apart. The edge lies 0.073 Å⁻¹ from the zone-boundary point k = (0.5, 0, 0), where time reversal makes them meet, and 31 meV lower than the band there. Near that point they part by 2αk, with a linear coefficient α of 0.76 eV Å roughly along [3 0 1], 0.21 along [0 1 0], and next to nothing at right angles to both. The spins keep mostly to one axis, along [1 0 2]. Their component along it makes up 94% of their squared length, with each direction of k weighted by its splitting squared. Rashba's pattern makes up 34% of the spins' squared length, with the same weights."]}, "run_times": {"this_property": ["r²SCAN single point, 2 runs (10 atoms): 11 s (40 k-points) and 28 s (144 k-points) on 4 vCPUs (Intel Xeon).", "r²SCAN single point with band energies (10 atoms, 40 k-points, bands at 96 k-points): 20 s on 16 vCPUs (Intel Xeon).", "r²SCAN single point with band energies (10 atoms, 40 k-points, bands at 22 k-points): 16 s on 4 vCPUs (Intel Xeon).", "r²SCAN+SOC single point with band energies (10 atoms, 40 k-points, with a search for the band edges over many further k-points): 2.1 min on 16 vCPUs (Intel Xeon).", "Together these used 43 vCPU-minutes."]}}